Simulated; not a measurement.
{"formula": "Y3Mg3PtCuZn", "space_group": "P-6", "property": "relaxed structure and formation energy", "method": {"name": "r²SCAN", "program": "dft", "known_error": "On alloys and other crystals with few anions or none in our tests, it missed measured formation enthalpies by 0.05 eV per atom and volumes by 1.5% on average. Its competing phases and elements may have used any of our builds. Put on one zero, their energies agreed within 0.13 meV per atom in nine of ten, but about one magnetic run in fifty ended in another state."}, "notes": ["A learned potential took the relaxation's first steps, and DFT finished it. No distortion of lower symmetry was looked for, except any that an order of spins or orbitals brings, so the crystal may be unstable against one.", "The values with spin–orbit coupling rest on a further run, with no atom moved. All the others leave it out.", "The hull is built from a list of measured and predicted phases of these elements, in the same method. Most of those were relaxed by a learned potential and then loosely by DFT, which in a few left the potential's cell as it was.", "In our tests the cohesive energies of 22 transition metals missed by 0.4 eV per atom on average, and a compound carries its elements' errors in proportion.", "The states at the Fermi level are averaged over about 0.1 eV.", "The formation energy is relative to hcp Y (ferromagnetic in r²SCAN, unlike the real metal; the moments lower that metal by about 40 meV per Y atom), hcp Mg, fcc Pt, fcc Cu and hcp Zn.", "Our list of phases has no other structure of this formula, so none was compared."], "values": {"formation_energy_eV_per_atom": -0.521, "energy_above_hull_meV_per_atom": 0, "cohesive_energy_eV_per_atom": 3.69, "band_gap_eV": 0.0, "states_at_fermi_level_per_eV_per_atom": 0.78, "unenhanced_sommerfeld_coefficient_mJ_per_K2_per_mol_of_atoms": 1.83, "density_g_per_cm3": 5.62, "volume_Å3_per_atom": 21.8, "magnetic_order": "none", "formation_energy_with_spin_orbit_eV_per_atom": -0.519, "band_gap_with_spin_orbit_eV": 0.0, "states_at_fermi_level_with_spin_orbit_per_eV_per_atom": 0.76, "dimensions_of_bonding": 3, "is_polar": false, "nearest_neighbours_Å": {"Mg–Cu": 2.69, "Mg–Zn": 2.92, "Y–Pt": 2.94}, "neighbours": {"Y": "2 Pt at 2.94 Å, 2 Zn at 3.09 Å, 1 Cu at 3.13 Å and 6 Mg (2 at 3.28, 2 at 3.33 and 2 at 3.39 Å)", "Mg": "2 Cu at 2.69 Å, 1 Zn at 2.92 Å, 1 Pt at 2.95 Å, 2 Mg at 3.18 Å and 6 Y (2 at 3.28, 2 at 3.33 and 2 at 3.39 Å)", "Pt": "6 Y at 2.94 Å and 3 Mg at 2.95 Å", "Cu": "6 Mg at 2.69 Å and 3 Y at 3.13 Å", "Zn": "3 Mg at 2.92 Å and 6 Y at 3.09 Å"}, "shortest_distances_of_other_pairs_Å": {"Y–Y": 3.79, "Pt–Pt": 3.94, "Cu–Cu": 3.94, "Zn–Zn": 3.94}, "lowest_mixture_of_other_formulas": [{"formula": "Y3Mg3Pt2Cu", "space_group": "P-62m", "share_of_atoms": 0.5, "formation_energy_eV_per_atom": -0.747, "structure_is_from": "OQMD"}, {"formula": "Y3Mg3CuZn2", "space_group": "P-62m", "share_of_atoms": 0.5, "formation_energy_eV_per_atom": -0.284, "structure_is_from": "OQMD"}], "energy_above_that_mixture_meV_per_atom": -5}, "structure": {"cell": {"a": 7.586, "c": 3.936}, "sites": [["Y", "3j", 0.3176, 0.0715, 0], ["Mg", "3k", 0.0901, 0.6635, 0.5], ["Pt", "1b", 0, 0, 0.5], ["Cu", "1c", "1/3", "2/3", 0], ["Zn", "1f", "2/3", "1/3", 0.5]], "relaxed_in": "r²SCAN", "before_relaxation": {"source": "a calculated one from the Open Quantum Materials Database", "space_group": "P-6", "cell": {"a": 7.541, "c": 3.997}, "sites": [["Y", "3j", 0.3174, 0.071, 0], ["Mg", "3k", 0.0912, 0.6664, 0.5], ["Pt", "1b", 0, 0, 0.5], ["Cu", "1c", "1/3", "2/3", 0], ["Zn", "1f", "2/3", "1/3", 0.5]]}}, "notes_on_the_results": {"notes": ["No lower state came from starting with parallel or opposed spins."]}, "run_times": {"relaxation_and_ground_state": ["The learned potential PET-MAD, first guess at the structure, which DFT may not use (9 atoms): 11 s on 4 vCPUs (AMD EPYC).", "r²SCAN single point, 8 runs (9 atoms): from 10 s (250 k-points, light settings) to 27 s (225 k-points, spin-polarised, light settings) on 4 vCPUs (AMD EPYC), summing to 2.5 min.", "r²SCAN single point, 5 runs (spin-polarised, light settings): from 17 s (18 atoms, 5×5×5 k-mesh) to 38 s (18 atoms, 162 k-points) on 16 vCPUs (AMD EPYC), summing to 2.3 min.", "r²SCAN relaxation, 2 runs (9 atoms): 9 s (250 k-points, 4 steps) and 19 s (637 k-points, 5 steps) on 16 vCPUs (AMD EPYC).", "r²SCAN single point with band energies (9 atoms, 270 k-points, bands at 152 k-points): 15 s on 16 vCPUs (AMD EPYC).", "r²SCAN single point with density of states (9 atoms, 128 k-points, 1,024-point k-mesh for the density of states): 29 s on 4 vCPUs (AMD EPYC).", "r²SCAN+SOC single point with density of states (9 atoms, 128 k-points, 1,024-point k-mesh for the density of states): 25 s on 16 vCPUs (AMD EPYC).", "Together these used 67 vCPU-minutes."]}}